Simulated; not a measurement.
{"formula": "Sr2CrReO6", "space_group": "Fm-3m", "property": "surface energy and work function", "of": {"face": "(1 0 0)", "terminations": ["CrReO4, with Sr2O2 at 1.95 Å beneath it as cut", "Sr2O2, with CrReO4 at 1.95 Å beneath it as cut"]}, "method": {"name": "r²SCAN on a slab", "program": "dft", "known_error": "In our r²SCAN tests on four faces of Fe and Ni, work functions were 0.25 to 1.0 eV too low, and Fe's mean surface energy matched measurement; other magnets' are untested."}, "notes": ["The slab was started in the crystal's magnetic order, and no other was tried at the face.", "The surface stress is rough: in our test on one face of a metal, it went from 0.8 to 1.9 N/m with the mesh and the thickness.", "The moments are sizes, for each element's outermost atoms, however deep those lie. Each is within a sphere whose radius is about 0.4 of its atom's shortest bond, so a change in that bond at the face changes the value by that alone.", "The cut breaks 26.2 Sr–O (2.76 Å), 3.3 Cr–O (1.96 Å) and 3.3 Re–O (1.95 Å) bonds per nm², for the two new faces together.", "The slab's two sides differ, so its energy and stress are their means, and any pair of numbers is in the order of the terminations.", "The slab's atoms weren't shaken in DFT, so any distortion that orders the orbitals at the face may have been missed. In our tests with a U on six faces whose ions have a choice of orbitals, shaking lowered two surface energies, by 12 and 23%.", "The slab is bare and stoichiometric. A learned potential (PET-OMat) chose its cut and starting positions, from which r²SCAN relaxed it, with its middle held. A reconstruction may have been missed, and no other thickness was tried.", "The values leave out spin–orbit coupling.", "The remaining notes are on the crystal's structure and ground state.", "Without a U, r²SCAN can turn an insulating oxide or halide with moments into a metal.", "The magnetic orders were compared without spin–orbit coupling, which is strong on Re, and can change which is lowest.", "r²SCAN can give a metal moments that are too large, or that the real one lacks, and can choose the wrong order."], "caution": "Some of these results are doubtful; see the notes after them.", "structure": {"cell": {"a": 7.809}, "sites": [["Sr", "8c", 0.25, 0.25, 0.25], ["Cr", "4a", 0, 0, 0], ["Re", "4b", 0.5, 0.5, 0.5], ["O", "24e", 0.2505, 0, 0]], "relaxed_in": "r²SCAN", "starting_structure": "a calculated one from the Materials Cloud three-dimensional crystals database, as copied in the data set Massive Atomic Diversity", "slab": {"atoms": 30, "thickness_A": 11.7, "surface_cell": {"a": 5.52, "b": 5.52, "gamma": 90.0}}}, "values": {"mean_surface_energy_J_per_m2": 1.39, "work_function_eV": [3.82, 2.02], "mean_tensile_surface_stress_averaged_over_directions_N_per_m": 2.7, "outer_atoms_move_out_from_slab_middle_A": [{"Cr": -0.07, "Re": -0.06, "O": -0.01}, {"O": 0.06, "Sr": -0.15}], "moment_within_spheres_of_topmost_atoms_μB": [{"Cr": 2.11, "Re": 0.73}, {"Cr": 2.22, "Re": 0.88}], "their_moment_within_spheres_in_the_crystal_μB": [{"Cr": 2.19, "Re": 0.82}, {"Cr": 2.19, "Re": 0.82}]}, "ground_state": {"method": "r²SCAN", "program": "dft", "energy_above_hull_meV_per_atom": 0, "magnetic_order": "ferrimagnetic"}, "notes_on_the_results": {"notes": ["In r²SCAN+U (U = 1 eV on Cr) the crystal is a metal. Here it's relaxed and cut without the U, which our slabs keep only for closed shells, or for magnets with a clear gap. The slab's d or f electrons may still have settled in other orbitals than the crystal's, which isn't checked directly."]}, "run_times": {"this_property": ["The learned potential PET-OMat, first guess at the structure, which DFT may not use (10 atoms): 10 s on 4 vCPUs (AMD EPYC).", "The learned potential PET-OMat, screening and relaxations of candidate slabs, 3 runs (at most 96 atoms): from 54 s (1 face) to 3.9 min (8 faces) on 16 vCPUs, summing to 7.2 min.", "r²SCAN relaxation in a fixed cell, 4 runs (spin-polarised, cell with vacuum): from 1.8 min (30 atoms, 49 k-points, 9 steps) to 3.5 min (60 atoms, 28 k-points, 12 steps) on 16 vCPUs (Intel Xeon), summing to 10 min.", "r²SCAN single point, 7 runs (spin-polarised): from 30 s (30 atoms, 100 k-points, cell with vacuum) to 3.9 min (20 atoms, 900 k-points) on 16 vCPUs, summing to 12 min.", "r²SCAN single point (10 atoms, 1,500 k-points, spin-polarised): 2.3 min on 4 vCPUs (Intel Xeon).", "Together these used 7.8 vCPU-hours.", "These runs were for 4 cuts of its faces together."]}}